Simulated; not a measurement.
{"formula": "LaIn3", "space_group": "Pm-3m", "property": "surface energy and work function", "of": {"face": "(1 0 0)", "terminations": ["LaIn, with 2 In at 2.38 Å beneath it as cut", "2 In, with LaIn at 2.38 Å beneath it as cut"]}, "method": {"name": "r²SCAN on a slab", "program": "dft", "known_error": "In our r²SCAN tests, work functions were 0.2 eV too low on average and up to 0.7 (37 faces of 16 crystals), and five elements' mean surface energies within 21% of measurement; compounds' are untested."}, "notes": ["The surface stress is rough: in our test on one face of a metal, it went from 0.8 to 1.9 N/m with the mesh and the thickness.", "The cut breaks 17.6 In–In (3.37 Å) and 17.6 La–In (3.37 Å) bonds per nm², for the two new faces together.", "The slab's two sides differ, so its energy and stress are their means, and any pair of numbers is in the order of the terminations.", "The slab is bare and stoichiometric. A learned potential (PET-OMat) chose its cut and starting positions, from which r²SCAN relaxed it, with its middle held. A reconstruction may have been missed, and no other thickness was tried.", "The remaining notes are on the crystal's structure and ground state.", "A real form can lie above another if it is made at high pressure or temperature. DFT can also misrank two forms, as r²SCAN puts rutile above anatase, and hcp Co above bcc."], "caution": "The crystal's structure or ground state is in some doubt; see the notes after the results.", "structure": {"cell": {"a": 4.767}, "sites": [["La", "1a", 0, 0, 0], ["In", "3c", 0, 0.5, 0.5]], "relaxed_in": "r²SCAN", "starting_structure": "a calculated one from the Materials Project", "slab": {"atoms": 12, "thickness_A": 14.3, "surface_cell": {"a": 4.77, "b": 4.77, "gamma": 90.0}}}, "values": {"mean_surface_energy_J_per_m2": 0.81, "work_function_eV": [2.83, 4.04], "mean_tensile_surface_stress_averaged_over_directions_N_per_m": 1.4, "outer_atoms_move_out_from_slab_middle_A": [{"La": -0.01, "In": -0.19}, {"In": 0.01}]}, "ground_state": {"method": "r²SCAN", "program": "dft", "energy_above_hull_meV_per_atom": 10, "magnetic_order": "none"}, "notes_on_the_results": {"notes": ["The remaining notes are on the crystal's structure and ground state.", "The crystal lies 10 meV per atom above another structure of this formula, one built by analogy with a form of LaAl₃, in space group P6_3/mmc."]}, "run_times": {"this_property": ["The learned potential PET-OMat, first guess at the structure, which DFT may not use (4 atoms): 10 s on 4 vCPUs (AMD EPYC).", "The learned potential PET-OMat, screening and relaxations of candidate slabs, 3 runs (at most 112 atoms): from 20 s (1 face) to 88 s (9 faces) on 16 vCPUs, summing to 2.4 min.", "r²SCAN relaxation in a fixed cell, 4 runs (cell with vacuum): from 16 s (24 atoms, 36 k-points, 4 steps) to 68 s (40 atoms, 24 k-points, 5 steps) on 16 vCPUs (AMD EPYC), summing to 2.4 min.", "r²SCAN single point, 3 runs (cell with vacuum): from 17 s (24 atoms, 81 k-points) to 57 s (40 atoms, 54 k-points) on 16 vCPUs (AMD EPYC), summing to 1.9 min.", "r²SCAN single point, 5 runs: from 16 s (4 atoms, 2,016 k-points) to 70 s (8 atoms, 1,080 k-points) on 4 vCPUs (AMD EPYC), summing to 3.3 min.", "Together these used 2.0 vCPU-hours.", "These runs were for 4 cuts of its faces together."]}}